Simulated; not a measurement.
{"material": "AlN with La on 16.7% of the cation sites, stress-free", "wanted": "its permittivity, stiffness and piezoelectric constants", "series": ["AlN with 8 X on cation sites, in a cell of 48 formula units, stress-free: the element X changes", "AlN with n La on cation sites, in a cell of 48 formula units, stress-free: the number n changes", "Wurtzites with 8 La on cation sites, in a cell of 48 formula units, stress-free: the host changes", "AlN with 8 La on cation sites, in a cell of 48 formula units, stress-free: the dopants' arrangement changes"], "method": "Plane-wave PAW DFT in our DFT code, at 0 K, in a neutral periodic cell of 48 formula units, Al40La8N48, with a smooth cutoff centred at 570 eV (510 in HSE06). Structures were searched with the learned potential PET-MAD, and relaxed on the forces of r²SCAN+rVV10. The cations are in one fixed quasi-random arrangement. The cell's a and c are relaxed, and it keeps its hexagonal shape. Values in r²SCAN, PBEsol, LDA and HSE06 are each relaxed again in that functional, on its own lattice. Gaps are between the last filled and the first empty level on four k-points that include Γ, after a search for lower electronic states. Optical permittivities and Born charges are by perturbation theory, on k-points that our DFT code refines. The ions' harmonic response, the stiffness and the Berry phases are by finite differences on the k-point (¼, ¼, ¼), and in HSE06 on those four points.", "definitions": "Permittivities are relative and at fixed strain, stiffnesses are at fixed field, and piezoelectric constants are the proper ones. All are those of one domain, with no part from moving walls, hopping defects or a change of phase. Axis 3 is c, from a cation to the anion that it bonds along c, and the tensors are averaged about it. d33f = e33/C33 and e31f = e31 − e33·C13/C33 are a clamped film's, kt² = e33²/(e33² + ε₀·ε33·C33), and the sound speed is the longitudinal one at open circuit. The effective polar frequency is that at which one vibration with all the Born charges' strength would give the ions' part of the permittivity. The shifts are means along axis 3, for a field or a strain along it, and linearity is tested only there. Coordinations are Hoppe's effective ones.", "known_errors": ["Mean errors of r²SCAN+rVV10 against measurements at room temperature, with marks that were set beforehand: undoped wurtzites' stiffness, 5% on 15 values (mark 10%); undoped wurtzites' piezoelectric constants, 17% on 6 values (mark 20%); undoped wurtzites' static permittivity, 8% on 5 values (mark 15%); AlScN's stiffness, 5% on 14 values (mark 10%) and 8% on 6 changes with doping (mark 50%); AlScN's piezoelectric constants e, 10% on 11 values (mark 20%) and 22% on 2 changes with doping (mark 50%); AlScN's piezoelectric constants d, 13% on 7 values (mark 30%); d33 in wurtzite alloys other than AlScN, 57% on 4 values (mark 30%), which misses; their gain in d33, 37% on 6 changes with doping (mark 50%); AlN alloys' coupling, 36% on 7 values (mark 30%) and 65% on 2 changes with doping (mark 50%), which misses; AlN alloys' sound speed, 6% on 5 values (mark 7%) and 20% on 3 changes with doping (mark 50%); AlN alloys' static permittivity, 19% on 8 values (mark 20%); wurtzites' optical permittivity, 12% on 11 values (mark 10%) and 37% on 5 changes with doping (mark 50%), which misses.", "For AlN and its alloys alone, the sizes were off by these amounts: static permittivity −35 to +15% (9 values); constants e −13 to +24% (14 values); constants d −22 to +28% (9 values); coupling −4 to +94% (7 values); stiffness −16 to +14% (19 values); optical permittivity −6 to −3% (3 values).", "Most alloys' measured values are films' or resonators', and laboratories differ by up to about half, so that error may not all be the method's. Strained films, GaN's piezoelectric constants and hosts other than AlN, GaN and ZnO weren't checked against measurements.", "Against denser k-meshes, in three alloys, the semilocal permittivities, stiffnesses and e33 moved by 0.2% at most, and the shears' e by under 2%.", "In 8 polar cells VASP, along our DFT code's patterns of shifts, differed on average by 12.6% in the ions' part of ε33, 1.2% in e33 and 0.3% in C33.", "In 12 nitride alloys, the standard deviation between two or three quasi-random arrangements was 0 to 8% in e33, 1 to 12% in d33f and 0 to 5% in ε33."], "phases": {"wurtzite": {"static_permittivity_33": {"r²SCAN+rVV10": 13.11, "r²SCAN": 13.2, "PBEsol": 14.01, "LDA": 13.69, "HSE06": 12.9}, "static_permittivity_11": {"r²SCAN+rVV10": 11.21, "r²SCAN": 11.23, "PBEsol": 11.9, "LDA": 11.71, "HSE06": 10.9}, "optical_permittivity_33": {"r²SCAN+rVV10": 5.25, "r²SCAN": 5.22, "PBEsol": 5.77, "LDA": 5.69, "HSE06": 5.02}, "optical_permittivity_11": {"r²SCAN+rVV10": 5.13, "r²SCAN": 5.1, "PBEsol": 5.64, "LDA": 5.57, "HSE06": 4.9}, "e33_C_per_m2": {"r²SCAN+rVV10": 1.17, "r²SCAN": 1.11, "PBEsol": 1.32, "LDA": 1.38, "HSE06": 1.19}, "e31_C_per_m2": {"r²SCAN+rVV10": -0.59, "r²SCAN": -0.57, "PBEsol": -0.64, "LDA": -0.66, "HSE06": -0.6}, "e15_C_per_m2": {"r²SCAN+rVV10": -0.57, "r²SCAN": -0.54, "PBEsol": -0.59, "LDA": -0.63, "HSE06": -0.54}, "d33_pm_per_V": {"r²SCAN+rVV10": 5.7, "r²SCAN": 5.4, "PBEsol": 7.2, "LDA": 7.2, "HSE06": 5.9}, "d31_pm_per_V": {"r²SCAN+rVV10": -2.8, "r²SCAN": -2.7, "PBEsol": -3.5, "LDA": -3.5, "HSE06": -2.9}, "d15_pm_per_V": {"r²SCAN+rVV10": -7.2, "r²SCAN": -6.8, "PBEsol": -8.1, "LDA": -8.4, "HSE06": -6.7}, "d33f_pm_per_V": {"r²SCAN+rVV10": 3.78, "r²SCAN": 3.62, "PBEsol": 4.65, "LDA": 4.6, "HSE06": 3.88}, "e31f_C_per_m2": {"r²SCAN+rVV10": -0.98, "r²SCAN": -0.94, "PBEsol": -1.12, "LDA": -1.17, "HSE06": -1.0}, "thickness_coupling_kt2_percent": {"r²SCAN+rVV10": 3.7, "r²SCAN": 3.3, "PBEsol": 4.7, "LDA": 5.0, "HSE06": 3.9}, "C33_GPa": {"r²SCAN+rVV10": 310, "r²SCAN": 307, "PBEsol": 284, "LDA": 299, "HSE06": 306}, "C11_GPa": {"r²SCAN+rVV10": 287, "r²SCAN": 287, "PBEsol": 268, "LDA": 280, "HSE06": 289}, "C12_GPa": {"r²SCAN+rVV10": 133, "r²SCAN": 130, "PBEsol": 129, "LDA": 137, "HSE06": 131}, "C13_GPa": {"r²SCAN+rVV10": 105, "r²SCAN": 103, "PBEsol": 104, "LDA": 110, "HSE06": 105}, "C44_GPa": {"r²SCAN+rVV10": 80, "r²SCAN": 81, "PBEsol": 73, "LDA": 75, "HSE06": 81}, "sound_speed_along_c_km_per_s": {"r²SCAN+rVV10": 8.76, "r²SCAN": 8.74, "PBEsol": 8.45, "LDA": 8.58, "HSE06": 8.72}, "gap_eV": {"r²SCAN+rVV10": 2.82, "r²SCAN": 2.84, "PBEsol": 2.26, "LDA": 2.36, "HSE06": 3.63}, "lattice_constants_A": {"r²SCAN+rVV10": [3.245, 5.192], "r²SCAN": [3.251, 5.2], "PBEsol": [3.251, 5.186], "LDA": [3.224, 5.147], "HSE06": [3.248, 5.183]}, "what_explains_them_in_r²SCAN+rVV10": {"c_over_a": 1.6, "mean_u": 0.3824, "least_and_most_buckling_of_a_column_A": [0.11, 0.79], "volume_per_cation_site_A3": 23.68, "density_g_per_cm3": 4.183, "by_element": {"Al": {"coordination": 3.9, "bond_A": 1.915, "bader_charge_e": 2.48, "born_charge_11_33_e": [2.6, 2.72], "shift_against_N_pm_per_MV_per_cm": 0.3, "shift_against_N_pm_per_percent_of_strain": 0.67}, "La": {"coordination": 4.1, "bond_A": 2.339, "bader_charge_e": 1.81, "born_charge_11_33_e": [3.82, 3.98], "shift_against_N_pm_per_MV_per_cm": 0.5, "shift_against_N_pm_per_percent_of_strain": 1.93}, "N": {"coordination": 3.5, "bond_A": 1.924, "bader_charge_e": -2.37, "born_charge_11_33_e": [-2.8, -2.93]}}, "largest_shear_stress_that_the_held_shape_leaves_GPa": 1.0, "effective_polar_frequency_11_33_per_cm": [522, 479], "ions'_part_of_the_permittivity_33": {"linear": 7.86, "between fields of ±1 MV/cm": 7.85}, "with_the_ions_clamped": {"e33_C_per_m2": -0.64, "C33_GPa": 400}, "ions'_part_of_e33_C_per_m2": {"linear": 1.81, "between strains of ±0.5%": 1.81}}}}, "changes": {"from": "AlN, stress-free", "the wurtzite phase's static permittivity along c": {"r²SCAN+rVV10": 3.96, "r²SCAN": 4.03, "PBEsol": 4.22, "LDA": 4.16, "HSE06": 3.75, "methods_agree_on_the_sign": "yes"}, "the wurtzite phase's e33, in C/m²": {"r²SCAN+rVV10": -0.34, "r²SCAN": -0.35, "PBEsol": -0.27, "LDA": -0.26, "HSE06": -0.34, "methods_agree_on_the_sign": "yes"}, "the wurtzite phase's d33 with its plane clamped, in pm/V": {"r²SCAN+rVV10": -0.14, "r²SCAN": -0.19, "PBEsol": 0.17, "LDA": 0.17, "HSE06": -0.14, "methods_agree_on_the_sign": "no"}, "the wurtzite phase's thickness coupling kt², in %": {"r²SCAN+rVV10": -3.1, "r²SCAN": -3.1, "PBEsol": -2.9, "LDA": -2.9, "HSE06": -3.2, "methods_agree_on_the_sign": "yes"}, "the wurtzite phase's C33, in GPa": {"r²SCAN+rVV10": -74, "r²SCAN": -77, "PBEsol": -70, "LDA": -72, "HSE06": -75, "methods_agree_on_the_sign": "yes"}}, "r²SCAN+rVV10_structure_of_the_wurtzite_phase": {"cell_A": [[9.736, 0.0, 0.0], [0.0, 11.242, 0.0], [0.0, 0.0, 10.384]], "fractional_positions": {"Al": "0.0041 0.9993 0.9968; 0.1595 0.2465 0.9950; 0.9940 0.1591 0.2409; 0.1610 0.4055 0.2401; 0.9895 0.0003 0.4984; 0.1495 0.2532 0.4908; 0.9950 0.1656 0.7470; 0.1589 0.4061 0.7536; 0.0119 0.5053 0.9924; 0.1587 0.7544 0.0068; 0.0073 0.6777 0.2455; 0.1552 0.9274 0.2439; 0.9933 0.5004 0.5111; 0.1459 0.7633 0.5033; 0.9924 0.6699 0.7503; 0.1492 0.9227 0.7573; 0.3266 0.9978 0.9970; 0.4983 0.2519 0.0075; 0.3265 0.1777 0.2406; 0.5104 0.3956 0.2422; 0.5075 0.2435 0.4868; 0.3251 0.1546 0.7533; 0.3285 0.4874 0.0181; 0.4963 0.7531 0.9971; 0.5047 0.9300 0.2564; 0.5135 0.7581 0.5209; 0.5011 0.9203 0.7537; 0.8306 0.2536 0.9858; 0.6727 0.1574 0.2580; 0.6775 0.9948 0.4979; 0.8325 0.2483 0.5111; 0.6659 0.1587 0.7371; 0.8429 0.4206 0.7508; 0.6662 0.5015 0.9997; 0.8502 0.7510 0.9921; 0.8468 0.9196 0.2582; 0.6797 0.5002 0.5191; 0.8350 0.7477 0.5133; 0.6788 0.6746 0.7550; 0.8427 0.9142 0.7436", "La": "0.3295 0.0071 0.4952; 0.5096 0.3909 0.7548; 0.3312 0.6723 0.2461; 0.3300 0.4913 0.4748; 0.3201 0.6767 0.7521; 0.6727 0.0032 0.0012; 0.8494 0.4095 0.2548; 0.6717 0.6805 0.2526", "N": "0.9970 0.0040 0.1823; 0.1516 0.2449 0.1793; 0.9900 0.1631 0.4338; 0.1174 0.4049 0.4193; 0.9961 0.0077 0.6840; 0.1602 0.2427 0.6851; 0.9964 0.1640 0.9323; 0.1664 0.4094 0.9398; 0.0387 0.5239 0.1720; 0.1474 0.7737 0.1835; 0.9940 0.6621 0.4371; 0.1312 0.9130 0.4233; 0.0066 0.5027 0.6971; 0.1236 0.7730 0.6821; 0.0084 0.6656 0.9326; 0.1640 0.9169 0.9438; 0.3298 0.0087 0.1995; 0.5082 0.2316 0.1891; 0.3260 0.2116 0.4191; 0.5446 0.4020 0.4340; 0.3218 0.9901 0.7181; 0.4896 0.1993 0.6622; 0.3318 0.1682 0.9422; 0.4950 0.4172 0.9723; 0.3361 0.4581 0.2028; 0.4998 0.7907 0.1680; 0.3300 0.7077 0.4881; 0.5287 0.9054 0.4364; 0.3115 0.4795 0.6912; 0.5296 0.7652 0.6988; 0.3281 0.6578 0.9897; 0.4736 0.9067 0.9303; 0.6770 0.9963 0.2248; 0.8267 0.2184 0.1678; 0.6754 0.1616 0.4431; 0.8350 0.4139 0.4810; 0.6746 0.9957 0.6952; 0.8309 0.2500 0.6946; 0.6564 0.2010 0.9147; 0.8409 0.4217 0.9448; 0.6506 0.4893 0.1768; 0.8639 0.7688 0.1743; 0.6686 0.6625 0.4768; 0.8360 0.9086 0.4462; 0.6918 0.5144 0.7019; 0.8366 0.7519 0.6947; 0.6712 0.6713 0.9477; 0.8646 0.9053 0.9231"}}, "run_times": ["one phase's search with PET-MAD, and its r²SCAN+rVV10 relaxations in our DFT code (96 atoms): 182 s on 4 vCPUs (AMD EPYC).", "one phase's search with PET-MAD, and its r²SCAN+rVV10 relaxations in our DFT code (96 atoms): 133 s on 8 vCPUs (AMD EPYC).", "r²SCAN+rVV10 relaxations and responses to fields and strains, for 1 phase, in our DFT code (96 atoms): 1,024 s on 8 vCPUs (AMD EPYC).", "the phases relaxed again in r²SCAN, in our DFT code, with steps from PET-MAD (96 atoms): 44 s on 4 vCPUs (AMD EPYC).", "r²SCAN relaxations and responses to fields and strains, for 1 phase, in our DFT code (96 atoms): 730 s on 8 vCPUs (AMD EPYC).", "the phases relaxed again in PBEsol, in our DFT code, with steps from PET-MAD (96 atoms): 47 s on 4 vCPUs (AMD EPYC).", "PBEsol relaxations and responses to fields and strains, for 1 phase, in our DFT code (96 atoms): 500 s on 8 vCPUs (AMD EPYC).", "the phases relaxed again in LDA, in our DFT code, with steps from PET-MAD (96 atoms): 46 s on 4 vCPUs (AMD EPYC).", "LDA relaxations and responses to fields and strains, for 1 phase, in our DFT code (96 atoms): 494 s on 8 vCPUs (AMD EPYC).", "HSE06 relaxations and responses to fields and strains, for 1 phase, in our DFT code (96 atoms): 135 s on one H200."]}